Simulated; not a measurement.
{"formula": "Ti2TeSe", "space_group": "P2_1/c", "property": "relaxed structure and formation energy", "method": {"name": "r²SCAN", "program": "dft", "known_error": "On compounds other than oxides and halides in our tests, it missed measured formation enthalpies by 0.06 eV per atom and volumes by 1.6% on average. Its competing phases and elements may have used any of our builds. Put on one zero, their energies agreed within 0.13 meV per atom in nine of ten, but about one magnetic run in fifty ended in another state."}, "notes": ["A learned potential took the relaxation's first steps, and DFT finished it. No distortion of lower symmetry was looked for, except any that an order of spins or orbitals brings, so the crystal may be unstable against one.", "The values with spin–orbit coupling rest on a further run, with no atom moved and the spins started along c. All the others leave it out.", "The hull is built from a list of measured and predicted phases of these elements, in the same method. Most of those were relaxed by a learned potential and then loosely by DFT, which in a few left the potential's cell as it was.", "In our tests the cohesive energies of 22 transition metals missed by 0.4 eV per atom on average, and a compound carries its elements' errors in proportion.", "The states at the Fermi level are averaged over about 0.1 eV.", "A label such as Ti1 counts that element's sites, in the structure's order.", "Our list of phases has no other structure of this formula, so none was compared.", "Without a U, r²SCAN can turn an insulating sulfide or selenide with moments into a metal, as r²SCAN did GaV₄S₈ in our tests, though most such metals had no gap in HSE06 either.", "r²SCAN can give a metal moments that are too large, or that the real one lacks, and can choose the wrong order."], "values": {"formation_energy_eV_per_atom": -1.013, "energy_above_hull_meV_per_atom": 38, "cohesive_energy_eV_per_atom": 4.55, "band_gap_eV": 0.0, "states_at_fermi_level_per_eV_per_atom": 0.56, "unenhanced_sommerfeld_coefficient_mJ_per_K2_per_mol_of_atoms": 1.33, "density_g_per_cm3": 6.21, "volume_Å3_per_atom": 20.22, "magnetic_order": "antiferromagnetic", "kind_of_order_is_decided_in_this_method": true, "net_moment_μB_per_formula_unit": 0.0, "formation_energy_with_spin_orbit_eV_per_atom": -1.008, "band_gap_with_spin_orbit_eV": 0.0, "states_at_fermi_level_with_spin_orbit_per_eV_per_atom": 0.56, "dimensions_of_bonding": 3, "is_polar": false, "nearest_neighbours_Å": {"Ti–Se": 2.57, "Ti–Te": 2.74}, "neighbours": {"Ti1": "4 Se at 2.57 to 2.90 Å, 2 Te at 2.84 and 2.88 Å and 5 Ti at 2.94 to 3.37 Å [TiSe₄Te₂ octahedron, uneven bonds, angles 77 to 111°]", "Ti2": "2 Se at 2.60 and 2.64 Å, 4 Te at 2.74 to 2.95 Å and 4 Ti (1 at 3.18, 1 at 3.30 and 2 at 3.33 Å) [TiSe₂Te₄ octahedron, angles 78 to 108°]", "Te": "6 Ti at 2.74 to 2.95 Å", "Se": "6 Ti at 2.57 to 2.90 Å"}, "lowest_mixture_of_other_formulas": [{"formula": "TiSe", "space_group": "P-6m2", "share_of_atoms": 0.5, "formation_energy_eV_per_atom": -1.281, "structure_is_by_analogy": true}, {"formula": "Ti5Te4", "space_group": "I4/m", "share_of_atoms": 0.281, "formation_energy_eV_per_atom": -0.788, "structure_is_from": "the Materials Project"}, {"formula": "Ti3Te4", "space_group": "C2/m", "share_of_atoms": 0.219, "formation_energy_eV_per_atom": -0.864, "structure_is_from": "the Materials Project"}], "energy_above_that_mixture_meV_per_atom": 38}, "structure": {"cell": {"a": 7.49, "b": 6.575, "c": 6.57, "beta": 90.38}, "sites": [["Ti", "4e", 0.0997, 0.1924, 0.5007], ["Ti", "4e", 0.3405, 0.7066, 0.0105], ["Te", "4e", 0.3735, 0.0916, 0.222], ["Se", "4e", 0.118, 0.577, 0.2845]], "relaxed_in": "r²SCAN", "before_relaxation": {"source": "a calculated one from the Alexandria database", "space_group": "P2_1/c", "cell": {"a": 7.309, "b": 6.539, "c": 6.588, "beta": 90.28}, "sites": [["Ti", "4e", 0.1042, 0.1846, 0.4981], ["Ti", "4e", 0.344, 0.6933, 0.0115], ["Te", "4e", 0.3749, 0.0862, 0.2119], ["Se", "4e", 0.1195, 0.5769, 0.2885]]}}, "notes_on_the_results": {"notes": ["Through its 2 Te and 4 Se, Ti1 shares faces with 2 Ti, edges with 6 Ti, and corners with 12 Ti (Ti–Se/Te–Ti 117 to 144°). Through its 4 Te and 2 Se, Ti2 shares faces with 2 Ti, edges with 6 Ti, and corners with 12 Ti (Ti–Se/Te–Ti 117 to 144°).", "The formation energy is relative to ω-Ti (lower in r²SCAN than its usual form), trigonal Te and trigonal Se."]}, "run_times": {"relaxation_and_ground_state": ["The learned potential PET-MAD, first guess at the structure, which DFT may not use (16 atoms): 13 s on 4 vCPUs (AMD EPYC).", "r²SCAN single point (16 atoms, 36 k-points, spin-polarised): 8.7 min on 4 vCPUs (Intel Xeon).", "r²SCAN single point (16 atoms, 96 k-points, spin-polarised, light settings): 11 min on 16 vCPUs (Intel Xeon).", "r²SCAN relaxation, 5 runs (spin-polarised): from 33 s to 81 s (both of those: 16 atoms, 120 k-points, 5 steps) on 16 vCPUs (AMD EPYC), summing to 5.0 min.", "r²SCAN single point (16 atoms, 96 k-points, light settings): 17 s on 4 vCPUs (AMD EPYC).", "r²SCAN single point, 58 runs (spin-polarised): from 11 s (16 atoms, 120 k-points, light settings) to 4.0 min (16 atoms, 96 k-points, light settings) on 16 vCPUs, summing to 63 min.", "r²SCAN single point with band energies (32 atoms, 144 k-points, bands at 124 k-points, spin-polarised): 3.3 min on 16 vCPUs (Intel Xeon).", "r²SCAN single point with density of states (32 atoms, 36 k-points, 288-point k-mesh for the density of states, spin-polarised): 71 s on 16 vCPUs (AMD EPYC).", "r²SCAN+SOC single point with density of states (32 atoms, 36 k-points, 288-point k-mesh for the density of states): 8.6 min on 16 vCPUs (Intel Xeon).", "Together these used 25 vCPU-hours."]}}